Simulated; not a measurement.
{"formula": "ScHfRu2", "space_group": "P4/mmm", "property": "optical response and colour of a metal", "method": {"name": "r²SCAN", "program": "dft", "known_error": "In our tests on 21 metals, its reflectance near 633 nm missed the measured one by 4 percentage points in the median, but by 19 to 28 in copper, TiN and AuAl₂, and in an earlier test by 38 in VN."}, "notes": ["The spectrum is that of independent particles, without local fields or spin–orbit coupling. The free electrons' damping isn't calculated, but taken as 0.1 eV. The transitions between bands are smeared by 0.1 eV, and their lifetimes, which would smooth peaks and dips, are left out.", "A reflectance is a flat surface's at normal incidence, and the colour is that of its mirror reflection in daylight. They and ε are means over polarisations. The film is free-standing and has that mean ε, and the sunlight is AM1.5G. The sphere is far smaller than the wavelength, and a value for a range is a mean over photon energy. The dip is the lowest clear local minimum from 390 to 750 nm, and its place is only rough.", "The lowest plasmon is taken as the first energy at which ε₁ rises through zero with an ε₂ under 2, or under 5 if that zero is sharp. The strongest peak of energy loss can lie far higher. Over 8 eV ε₁ often grazes zero, so the plasmon can be many eV wide, and another zero could have counted. Its energy hasn't been tested against measurement."], "values": {"unscreened_plasma_energy_of_free_electrons_eV": 6.07, "least_unscreened_plasma_energy_over_polarisations_eV": 5.82, "polarisation_of_plasmon_and_onset": "none, as they are those of the mean ε", "lowest_plasmon_eV": 12.56, "interband_onset_eV": null, "reflectance_percent": {"450 nm": 42, "550 nm": 47, "633 nm": 50, "650 nm": 50}, "permittivity_at_633_nm": {"ε1": 5.5, "ε2": 20}, "dip_in_reflectance": {"wavelength_nm": 450, "reflectance_percent": 42}, "interband_ε2": {"0.5 eV": 26, "0.75 eV": 13, "1 eV": 4.1, "1.25 eV": 4.3, "1.5 eV": 12, "2 eV": 19, "3 eV": 14, "5 eV": 15}, "colour_CIELAB": {"L*": 75, "a*": 0, "b*": 5, "C*": 5}, "sunlight_absorbed_by_an_opaque_piece_percent": 46, "daylight_through_a_10_nm_film_percent": 25, "width_of_hyperbolic_range_eV": 0.0, "absorption_of_a_small_sphere_in_water_um2_per_um3": {"400 to 700 nm": 12, "700 to 1350 nm": 8.0}, "mean_interband_ε2_from_800_to_2500_nm": 10}, "structure": {"cell": {"a": 3.212, "c": 6.42}, "sites": [["Sc", "1a", 0, 0, 0], ["Hf", "1b", 0, 0, 0.5], ["Ru", "2h", 0.5, 0.5, 0.2546]], "relaxed_in": "r²SCAN", "starting_structure": "a calculated one from the Open Quantum Materials Database"}, "ground_state": {"method": "r²SCAN", "program": "dft", "energy_above_hull_meV_per_atom": 0, "magnetic_order": "none"}, "notes_on_the_results": {"notes": ["The free electrons' plasma energy is 6.07 eV (6.2 across c and 5.8 along c). The mean ε₁ first rises through zero at 1.27 eV, but with an ε₂ of 6.4 that is too damped to count as a plasmon. The lowest zero that is sharp, or has little loss, is the plasmon at 12.56 eV.", "Up to 8 eV, the mean ε₂ of the transitions between bands has local peaks of 20 at 1.9 eV and 23 at 4.0 eV. It is already over 1 at 0.3 eV, the lowest energy that is looked at, so no onset is given. A clear window, in which it stays under 1 just above the plasmon, is looked for only where the plasmon lies under 5 eV.", "Between 0.5 and 5 eV, a small sphere of it in water absorbs with its most prominent peak at 1.22 eV, where its cross-section for each volume is 22 μm² per μm³ and ε is −3.1 + 5.7i for the polarisation that absorbs most. By 5 eV that cross-section has risen further, to 33. The sphere's plasmon needs ε₁ near −3.5 and a small ε₂."]}, "run_times": {"this_property": ["r²SCAN single point with independent-particle optics (4 atoms, 968 k-points, 484-point k-mesh for the optics, 76 bands, k·p interpolation between the k-points): 40 s on 4 vCPUs (AMD EPYC)."]}}